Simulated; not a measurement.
{"material": "amorphous Si₇₀Sr₃₀ oxide", "family": "silicate glasses and oxynitrides", "design": {"base": "Si", "second": "Sr", "second_percent": 30, "third": null, "third_percent": 0, "fourth": null, "fourth_percent": 0, "nitrogen": 0}, "nominal_atomic_percent": {"O": 62.96, "Si": 25.93, "Sr": 11.11}, "method": "One cell of this glass, which learned potentials quenched from the melt and DFT then relaxed. One cell's values scatter about the glass's. Springs kept the hot anions from pairing. So fast a quench leaves more disorder than a real glass has, and the composition may really crystallise or unmix. VASP then calculated the cells in r²SCAN+rVV10 at one k-point, without spin. A cell counts as relaxed if no force is over 0.15 eV/Å. A learned potential proposes how the ions follow a strain or a field, and directions in which it slides are pinned. That can leave one cell's modulus a fifth too high. The moduli are Voigt's averages, an upper bound. Neighbours are counted within 1.32 times the cation's usual distance to its three nearest anions, and their means are over the cations. The mean bond length averages each kind of bond's median. The formation energy is from the elements' crystals and molecules, whose runs had their own cutoff and k-meshes, with no correction. The electrons' responses are plain r²SCAN's. The spectrum is of independent electrons on a finer mesh, with the empty bands raised by HSE06's shift. Tauc's line is fitted where α is 30,000 to 200,000 per cm, and no gap is given where it ends well below the cells' lowest transitions. The index is at 633 nm, from ε∞ in a finite field, with that spectrum's dispersion.", "check_against_measurements": {"summary": "Against measurements on dense films and bulk glasses of oxides and oxynitrides, this method's mean error, and its root-mean-square error in a change, were: density 1% low and 5% (45 cases); Young's modulus 18% low and 21% (29 cases); index 1% high and 3% (34 cases); dielectric constant κ 3% low and 37% (76 cases); Tauc gap 13% low and 23% (31 cases, and 1 with no value). Over amorphous materials of all sorts, they were 1% high and 2% for 50 bond lengths, and 1% high and 13% for 53 coordination numbers. No formation energy or thermal conductivity was compared.", "properties": {"density": {"bar": "met", "least_change_taken_as_resolved": "12%"}, "Young's modulus": {"bar": "missed, with an error in a change of 21% (23% among films), against a bar of 11% and 64% for predicting no change", "least_change_taken_as_resolved": "26%"}, "refractive index": {"bar": "missed, with an error in a change of 4.1% among films, against a bar of 3.5% and 19% for predicting no change", "least_change_taken_as_resolved": "7%"}, "dielectric constant κ": {"bar": "missed, with an error in a change of 37% (45% among films), against a bar of 15% and 90% for predicting no change", "least_change_taken_as_resolved": "57%"}, "Tauc gap": {"bar": "missed, with an error in a change of 23%, against a bar of 9% and 39% for predicting no change", "least_change_taken_as_resolved": "26%"}, "mean bond length": {"bar": "missed, with an error in a change of 2.7% among films, against a bar of 2% and 22% for predicting no change", "least_change_taken_as_resolved": "4%"}, "mean coordination number": {"bar": "missed, with an error in a change of 13% (15% among films), against a bar of 10% and 69% for predicting no change", "least_change_taken_as_resolved": "17%"}}}, "atoms_in_the_cell": {"O": 63, "Si": 26, "Sr": 11}, "density_g_per_cm3": 2.956, "youngs_modulus_gpa": 62.758, "mean_coordination": 4.73, "mean_bond_length_angstrom": 2.007, "formation_energy_ev_per_atom": -3.092, "static_dielectric_constant": 6.728, "refractive_index": 1.556, "tauc_gap_ev": 6.156, "bulk_modulus_gpa": 39.078, "shear_modulus_gpa": 25.463, "electronic_dielectric_constant": 2.386, "hse06_gap_between_levels_at_gamma_ev": 5.164, "failures": [], "structure_from_the_learned_potential": {"cubic_cell_side_angstrom": 11.565, "positions_angstrom": {"O": [[11.513, 3.72, 4.034], [7.493, 9.069, 10.734], [7.957, 9.197, 8.012], [2.304, 2.572, 3.722], [1.651, 5.537, 4.959], [9.365, 0.182, 3.729], [1.057, 3.764, 0.437], [3.045, 5.479, 0.044], [8.737, 9.714, 1.379], [8.396, 6.382, 9.294], [4.802, 8.227, 0.06], [10.461, 6.265, 2.662], [1.055, 8.985, 5.371], [2.751, 0.808, 1.817], [0.688, 1.504, 5.275], [10.627, 5.822, 5.348], [0.771, 11.54, 11.089], [3.871, 6.8, 9.466], [2.261, 10.245, 3.418], [1.304, 1.722, 7.837], [6.223, 6.327, 10.454], [0.435, 3.832, 6.559], [10.169, 5.3, 10.835], [5.375, 6.826, 5.961], [4.448, 4.534, 7.054], [1.391, 8.324, 7.937], [4.272, 2.172, 8.36], [9.677, 7.797, 11.366], [3.677, 8.453, 4.935], [7.884, 4.093, 10.191], [10.738, 7.384, 9.063], [1.914, 5.292, 2.327], [6.848, 0.215, 3.177], [3.522, 3.312, 1.494], [3.97, 6.082, 3.841], [9.006, 7.592, 4.56], [8.537, 1.945, 1.903], [8.763, 3.877, 6.312], [8.075, 1.934, 8.145], [6.475, 11.032, 9.142], [1.864, 7.621, 3.293], [5.614, 4.141, 9.383], [10.101, 2.648, 10.977], [7.796, 2.369, 4.387], [9.679, 10.47, 10.53], [6.45, 4.498, 5.333], [2.568, 9.992, 0.778], [10.318, 1.824, 6.998], [2.932, 4.311, 9.246], [5.931, 7.96, 3.575], [9.939, 3.853, 8.599], [11.308, 10.266, 7.227], [0.037, 1.675, 2.508], [1.34, 6.393, 9.846], [5.626, 8.527, 9.048], [8.637, 4.891, 3.898], [6.816, 5.578, 7.746], [4.695, 1.702, 3.342], [2.561, 10.462, 6.93], [0.04, 9.631, 1.319], [4.979, 11.363, 5.162], [0.963, 8.822, 10.577], [4.617, 10.744, 2.509]], "Si": [[1.162, 9.653, 6.927], [2.371, 4.381, 1.04], [5.756, 5.338, 6.532], [9.638, 6.231, 4.029], [9.686, 6.72, 10.159], [4.848, 7.32, 4.467], [5.123, 7.517, 10.279], [6.949, 9.513, 9.238], [0.682, 2.244, 3.804], [1.03, 10.095, 0.115], [0.306, 2.192, 6.723], [2.816, 5.742, 10.027], [9.171, 2.876, 7.518], [8.211, 1.183, 3.279], [2.38, 6.086, 3.638], [9.523, 3.888, 10.174], [7.896, 3.863, 4.935], [8.982, 9.342, 11.404], [4.307, 3.755, 8.496], [0.264, 4.756, 5.259], [0.752, 7.828, 9.308], [3.347, 2.115, 2.568], [6.947, 5.294, 9.435], [3.033, 10.797, 2.081], [2.235, 8.886, 4.29], [5.324, 0.207, 3.666]], "Sr": [[6.391, 1.76, 9.719], [10.206, 0.418, 0.92], [10.248, 3.745, 1.77], [6.316, 9.115, 1.592], [0.383, 7.182, 1.089], [10.098, 9.581, 3.466], [1.108, 2.129, 10.204], [4.823, 9.589, 6.895], [8.952, 7.26, 7.03], [3.215, 1.167, 6.357], [9.425, 11.214, 8.214]]}}, "structure_relaxed_by_dft": {"cubic_cell_side_angstrom": 11.493, "positions_angstrom": {"O": [[11.493, 3.699, 3.989], [7.43, 9.014, 10.688], [7.962, 9.072, 7.973], [2.358, 2.512, 3.704], [1.665, 5.532, 4.969], [9.39, 0.219, 3.756], [1.037, 3.762, 0.429], [2.964, 5.534, 0.06], [8.695, 9.673, 1.394], [8.299, 6.326, 9.264], [4.741, 8.194, 0.068], [10.401, 6.203, 2.599], [0.997, 9.047, 5.312], [2.814, 0.825, 1.716], [0.692, 1.483, 5.233], [10.554, 5.788, 5.286], [0.784, 11.462, 10.998], [3.836, 6.735, 9.387], [2.27, 10.237, 3.362], [1.291, 1.703, 7.79], [6.153, 6.254, 10.46], [0.42, 3.805, 6.526], [10.117, 5.268, 10.769], [5.229, 6.746, 6.013], [4.381, 4.386, 7.049], [1.363, 8.298, 7.825], [4.224, 2.066, 8.42], [9.617, 7.757, 11.299], [3.611, 8.434, 4.941], [7.835, 4.035, 10.174], [10.627, 7.35, 8.967], [1.877, 5.257, 2.348], [6.877, 0.146, 3.175], [3.531, 3.347, 1.467], [3.954, 6.103, 3.784], [8.943, 7.56, 4.487], [8.506, 1.928, 1.899], [8.677, 3.897, 6.262], [7.967, 1.954, 8.095], [6.443, 10.927, 9.007], [1.816, 7.613, 3.278], [5.554, 4.065, 9.403], [10.068, 2.602, 10.889], [7.715, 2.338, 4.374], [9.602, 10.423, 10.45], [6.353, 4.474, 5.29], [2.587, 9.913, 0.727], [10.212, 1.82, 6.927], [2.882, 4.229, 9.252], [5.943, 7.98, 3.729], [9.859, 3.854, 8.53], [11.265, 10.34, 7.232], [0.106, 1.659, 2.445], [1.29, 6.332, 9.699], [5.603, 8.427, 8.982], [8.551, 4.864, 3.844], [6.723, 5.486, 7.739], [4.771, 1.704, 3.22], [2.569, 10.455, 6.887], [0.064, 9.546, 1.295], [4.939, 11.334, 5.11], [0.957, 8.753, 10.47], [4.638, 10.659, 2.455]], "Si": [[1.154, 9.677, 6.883], [2.345, 4.388, 1.04], [5.656, 5.254, 6.532], [9.569, 6.192, 3.963], [9.609, 6.682, 10.088], [4.794, 7.305, 4.517], [5.072, 7.455, 10.228], [6.923, 9.408, 9.166], [0.722, 2.216, 3.763], [1.044, 10.013, 0.083], [0.284, 2.161, 6.679], [2.759, 5.703, 9.952], [9.077, 2.879, 7.458], [8.2, 1.165, 3.281], [2.357, 6.088, 3.628], [9.474, 3.852, 10.112], [7.804, 3.847, 4.886], [8.925, 9.297, 11.344], [4.256, 3.653, 8.522], [0.276, 4.732, 5.228], [0.72, 7.782, 9.188], [3.389, 2.118, 2.511], [6.874, 5.222, 9.429], [3.057, 10.738, 2.013], [2.196, 8.893, 4.256], [5.338, 0.197, 3.613]], "Sr": [[6.358, 1.681, 9.746], [10.179, 0.413, 0.901], [10.214, 3.724, 1.741], [6.316, 8.944, 1.634], [0.409, 7.107, 1.038], [10.095, 9.526, 3.468], [1.148, 2.102, 10.129], [4.81, 9.604, 6.88], [8.825, 7.108, 6.951], [3.218, 1.232, 6.307], [9.312, 11.164, 8.137]]}}, "run_times": ["melt and quench on the learned potential PET-MAD-S 1.6 (with VASP's single points, to correct its pressure), 6 runs (100 to 102 atoms): 6,147 to 9,124 s each on 4 vCPUs (AMD EPYC).", "r²SCAN+rVV10 relaxation in VASP, 6 runs (100 to 102 atoms): 250 to 1,283 s each on 16 vCPUs (AMD EPYC, Intel Xeon).", "r²SCAN response to a field in VASP, 4 runs (100 atoms): 846 to 1,772 s each on 16 vCPUs (AMD EPYC, Intel Xeon).", "r²SCAN response to a field in VASP (again, by damped steps, as the Born charges had missed their sum rule), 3 runs (100 atoms): 968 to 2,796 s each on 16 vCPUs (AMD EPYC, Intel Xeon).", "r²SCAN+rVV10 force constants in VASP, 4 runs (100 atoms): 420 to 760 s each on 16 vCPUs (AMD EPYC, Intel Xeon).", "r²SCAN+rVV10 elastic constants in VASP, 6 runs (100 to 102 atoms): 762 to 1,230 s each on 16 vCPUs (AMD EPYC, Intel Xeon).", "HSE06 levels in VASP, 4 runs (100 atoms): 158 to 318 s each on 16 vCPUs (AMD EPYC).", "r²SCAN optical spectrum in VASP, 4 runs (100 atoms): 540 to 738 s each on 16 vCPUs (AMD EPYC, Intel Xeon)."]}